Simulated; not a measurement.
{"material": "amorphous Si₇₄Zn₂₆ oxide", "family": "silicate glasses and oxynitrides", "design": {"base": "Si", "second": "Zn", "second_percent": 26, "third": null, "third_percent": 0, "fourth": null, "fourth_percent": 0, "nitrogen": 0}, "nominal_atomic_percent": {"O": 63.5, "Si": 27.01, "Zn": 9.49}, "method": "One cell of this glass, which learned potentials quenched from the melt and DFT then relaxed. One cell's values scatter about the glass's. Springs kept the hot anions from pairing. So fast a quench leaves more disorder than a real glass has, and the composition may really crystallise or unmix. VASP then calculated the cells in r²SCAN+rVV10 at one k-point, without spin. A cell counts as relaxed if no force is over 0.15 eV/Å. A learned potential proposes how the ions follow a strain or a field, and directions in which it slides are pinned. That can leave one cell's modulus a fifth too high. The moduli are Voigt's averages, an upper bound. Neighbours are counted within 1.32 times the cation's usual distance to its three nearest anions, and their means are over the cations. The mean bond length averages each kind of bond's median. The formation energy is from the elements' crystals and molecules, whose runs had their own cutoff and k-meshes, with no correction. The electrons' responses are plain r²SCAN's. The spectrum is of independent electrons on a finer mesh, with the empty bands raised by HSE06's shift. Tauc's line is fitted where α is 30,000 to 200,000 per cm, and no gap is given where it ends well below the cells' lowest transitions. The index is at 633 nm, from ε∞ in a finite field, with that spectrum's dispersion.", "check_against_measurements": {"summary": "Against measurements on dense films and bulk glasses of oxides and oxynitrides, this method's mean error, and its root-mean-square error in a change, were: density 1% low and 5% (45 cases); Young's modulus 18% low and 21% (29 cases); index 1% high and 3% (34 cases); dielectric constant κ 3% low and 37% (76 cases); Tauc gap 13% low and 23% (31 cases, and 1 with no value). Over amorphous materials of all sorts, they were 1% high and 2% for 50 bond lengths, and 1% high and 13% for 53 coordination numbers. No formation energy or thermal conductivity was compared.", "properties": {"density": {"bar": "met", "least_change_taken_as_resolved": "12%"}, "Young's modulus": {"bar": "missed, with an error in a change of 21% (23% among films), against a bar of 11% and 64% for predicting no change", "least_change_taken_as_resolved": "26%"}, "refractive index": {"bar": "missed, with an error in a change of 4.1% among films, against a bar of 3.5% and 19% for predicting no change", "least_change_taken_as_resolved": "7%"}, "dielectric constant κ": {"bar": "missed, with an error in a change of 37% (45% among films), against a bar of 15% and 90% for predicting no change", "least_change_taken_as_resolved": "57%"}, "Tauc gap": {"bar": "missed, with an error in a change of 23%, against a bar of 9% and 39% for predicting no change", "least_change_taken_as_resolved": "26%"}, "mean bond length": {"bar": "missed, with an error in a change of 2.7% among films, against a bar of 2% and 22% for predicting no change", "least_change_taken_as_resolved": "4%"}, "mean coordination number": {"bar": "missed, with an error in a change of 13% (15% among films), against a bar of 10% and 69% for predicting no change", "least_change_taken_as_resolved": "17%"}}}, "atoms_in_the_cell": {"O": 64, "Si": 27, "Zn": 10}, "density_g_per_cm3": 2.814, "youngs_modulus_gpa": 62.57, "mean_coordination": 3.946, "mean_bond_length_angstrom": 1.713, "formation_energy_ev_per_atom": -2.671, "bulk_modulus_gpa": 36.843, "shear_modulus_gpa": 25.708, "failures": [], "structure_from_the_learned_potential": {"cubic_cell_side_angstrom": 11.386, "positions_angstrom": {"O": [[11.008, 10.045, 9.074], [1.03, 9.209, 4.573], [5.013, 2.457, 0.929], [7.939, 1.061, 9.269], [4.453, 6.804, 9.958], [1.071, 7.308, 6.359], [8.059, 2.618, 6.971], [3.957, 11.201, 6.989], [6.672, 2.326, 4.806], [9.088, 8.802, 0.027], [6.869, 7.358, 5.377], [2.307, 9.751, 2.476], [10.202, 1.922, 8.464], [6.533, 0.729, 2.777], [2.109, 6.547, 11.154], [2.369, 6.182, 8.208], [11.121, 0.831, 4.189], [8.294, 1.898, 0.376], [3.501, 4.176, 2.875], [6.88, 8.426, 10.216], [5.603, 9.25, 6.596], [2.642, 1.959, 1.701], [10.117, 4.593, 2.251], [8.607, 5.083, 0.249], [2.894, 4.964, 5.859], [6.288, 4.895, 10.268], [1.947, 0.78, 8.318], [3.56, 9.627, 4.92], [4.424, 6.429, 1.128], [9.032, 3.525, 4.55], [6.988, 8.725, 1.524], [2.853, 7.364, 3.677], [5.716, 5.967, 3.565], [7.345, 10.817, 11.324], [1.014, 0.3, 10.675], [4.549, 4.849, 8.156], [3.743, 4.369, 10.677], [10.514, 7.003, 1.056], [8.403, 3.683, 9.31], [1.302, 2.903, 9.642], [9.85, 11.381, 10.981], [1.736, 2.616, 4.044], [4.267, 1.783, 3.812], [10.177, 9.342, 2.486], [11.255, 5.043, 11.113], [8.426, 5.928, 3.752], [3.302, 1.447, 10.531], [4.108, 11.237, 1.04], [5.666, 11.242, 4.971], [1.836, 0.566, 5.691], [4.444, 6.883, 6.488], [0.382, 2.737, 6.118], [8.409, 6.304, 9.45], [8.841, 8.612, 8.439], [3.509, 8.77, 0.219], [0.116, 5.055, 7.526], [6.563, 7.25, 7.959], [10.98, 5.406, 4.564], [6.998, 4.736, 5.635], [0.125, 9.29, 0.132], [4.765, 9.228, 2.535], [10.664, 9.095, 6.664], [1.748, 9.773, 7.116], [11.347, 7.479, 8.741]], "Si": [[0.82, 1.651, 5.024], [2.552, 8.889, 3.877], [3.625, 9.755, 1.504], [7.537, 9.196, 0.083], [9.704, 4.862, 3.828], [5.75, 1.229, 4.126], [11.193, 10.636, 10.562], [10.295, 8.64, 1.091], [5.856, 7.673, 6.593], [4.678, 10.32, 5.848], [7.756, 3.284, 5.536], [3.048, 2.642, 3.14], [7.669, 7.658, 9.026], [3.598, 7.159, 11.306], [2.347, 11.293, 7.051], [8.679, 2.311, 8.464], [3.555, 5.683, 7.157], [0.806, 8.882, 6.149], [8.377, 0.642, 10.786], [7.921, 4.929, 10.163], [3.783, 1.414, 0.675], [10.406, 8.828, 8.241], [4.776, 5.208, 9.731], [7.016, 5.96, 4.552], [1.858, 1.396, 9.8], [0.838, 6.439, 7.711], [10.111, 5.342, 0.835]], "Zn": [[6.355, 10.313, 2.391], [0.905, 4.544, 5.551], [1.753, 4.515, 10.631], [3.678, 5.716, 4.114], [5.578, 7.435, 2.297], [4.35, 4.444, 1.161], [6.758, 1.938, 1.282], [0.11, 3.159, 8.024], [11.101, 10.557, 3.489], [0.356, 7.038, 10.728]]}}, "structure_relaxed_by_dft": {"cubic_cell_side_angstrom": 11.286, "positions_angstrom": {"O": [[10.915, 9.985, 9.018], [0.989, 9.158, 4.489], [5.04, 2.495, 0.896], [7.873, 1.02, 9.264], [4.426, 6.731, 9.82], [0.989, 7.229, 6.258], [7.964, 2.535, 6.932], [3.916, 11.143, 6.919], [6.491, 2.388, 4.799], [9.026, 8.663, 11.26], [6.817, 7.333, 5.277], [2.318, 9.729, 2.412], [10.128, 1.811, 8.384], [6.515, 0.78, 2.76], [2.102, 6.513, 11.07], [2.345, 6.173, 8.109], [10.863, 0.824, 4.244], [8.332, 1.922, 0.435], [3.417, 4.142, 2.833], [6.777, 8.364, 10.141], [5.555, 9.182, 6.574], [2.633, 1.97, 1.574], [10.062, 4.444, 2.233], [8.501, 5.014, 0.291], [2.841, 4.9, 5.778], [6.238, 4.807, 10.157], [1.874, 0.785, 8.225], [3.524, 9.531, 4.875], [4.442, 6.387, 1.091], [8.922, 3.44, 4.508], [7.005, 8.608, 1.571], [2.792, 7.311, 3.575], [5.65, 5.864, 3.533], [7.324, 10.722, 0.045], [1.109, 0.236, 10.632], [4.496, 4.764, 8.042], [3.689, 4.312, 10.567], [10.39, 6.9, 1.162], [8.393, 3.637, 9.232], [1.269, 2.856, 9.63], [9.826, 11.261, 10.994], [1.616, 2.532, 3.906], [4.164, 1.729, 3.737], [9.992, 9.286, 2.464], [11.136, 5.033, 10.989], [8.335, 5.831, 3.654], [3.372, 1.425, 10.348], [4.173, 11.181, 1.007], [5.629, 11.139, 4.905], [1.782, 0.531, 5.595], [4.408, 6.812, 6.376], [0.397, 2.723, 6.086], [8.354, 6.262, 9.4], [8.722, 8.586, 8.361], [3.543, 8.729, 0.178], [0.092, 4.998, 7.505], [6.515, 7.139, 7.87], [10.843, 5.37, 4.546], [6.983, 4.74, 5.654], [0.149, 9.132, 0.158], [4.774, 9.174, 2.516], [10.536, 9.08, 6.583], [1.738, 9.659, 7.044], [11.22, 7.446, 8.655]], "Si": [[0.748, 1.626, 4.975], [2.512, 8.84, 3.801], [3.656, 9.712, 1.467], [7.483, 9.092, 0.108], [9.607, 4.767, 3.781], [5.666, 1.24, 4.079], [11.15, 10.516, 10.519], [10.178, 8.522, 1.109], [5.815, 7.609, 6.517], [4.638, 10.237, 5.798], [7.658, 3.249, 5.523], [2.961, 2.604, 3.054], [7.584, 7.597, 8.956], [3.6, 7.117, 11.178], [2.303, 11.194, 6.971], [8.613, 2.237, 8.414], [3.513, 5.627, 7.065], [0.768, 8.811, 6.062], [8.361, 0.639, 10.777], [7.867, 4.869, 10.082], [3.83, 1.439, 0.602], [10.288, 8.799, 8.161], [4.732, 5.128, 9.616], [6.96, 5.903, 4.505], [1.878, 1.367, 9.722], [0.799, 6.395, 7.639], [10.017, 5.267, 0.854]], "Zn": [[6.379, 10.249, 2.392], [0.89, 4.516, 5.501], [1.717, 4.49, 10.571], [3.624, 5.681, 4.052], [5.573, 7.371, 2.291], [4.328, 4.426, 1.15], [6.787, 2.04, 1.322], [0.11, 3.105, 7.992], [10.878, 10.482, 3.497], [0.36, 7.031, 10.641]]}}, "run_times": ["melt and quench on the learned potential PET-MAD-S 1.6 (with VASP's single points, to correct its pressure), 6 runs (99 to 101 atoms): 4,960 to 6,015 s each on 4 vCPUs (AMD EPYC).", "r²SCAN+rVV10 relaxation in VASP, 6 runs (99 to 101 atoms): 447 to 1,462 s each on 16 vCPUs (AMD EPYC, Intel Xeon).", "r²SCAN response to a field in VASP, 4 runs (99 to 101 atoms): 1,060 to 5,368 s each on 16 vCPUs (AMD EPYC).", "r²SCAN response to a field in VASP (again, by damped steps, as the Born charges had missed their sum rule), 2 runs (99 to 101 atoms): 1,561 to 2,562 s each on 16 vCPUs (AMD EPYC).", "r²SCAN+rVV10 force constants in VASP, 4 runs (99 to 101 atoms): 741 to 1,392 s each on 16 vCPUs (AMD EPYC).", "r²SCAN+rVV10 elastic constants in VASP, 6 runs (99 to 101 atoms): 1,453 to 2,262 s each on 16 vCPUs (AMD EPYC, Intel Xeon).", "HSE06 levels in VASP, 4 runs (99 to 101 atoms): 126 to 217 s each on 16 vCPUs (AMD EPYC, Intel Xeon).", "r²SCAN optical spectrum in VASP, 4 runs (99 to 101 atoms): 354 to 924 s each on 16 vCPUs (AMD EPYC, Intel Xeon)."]}